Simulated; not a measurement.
{"property": "capture of carriers at a defect's level", "host": "β-Ga₂O₃", "formula": "Ga2O3", "space_group": "C2/m", "defect": "Cl on a site of O next to Zn on a site of Ga", "symbol": "Cl_O–Zn_Ga", "level": "(+1/0)", "lies_on": "site 1 of Ga's 2 kinds (4 O at a mean 1.84 Å in the crystal) and site 1 of O's 3 kinds (3 Ga at a mean 1.91 Å in the crystal)", "series": ["Capture at the levels of Cl_O–Zn_Ga in β-Ga₂O₃", "Capture at the (+1/0) level of Cl_O in β-Ga₂O₃, alone and with a neighbouring defect", "Capture at the (+1/0) level of Zn_Ga in β-Ga₂O₃, alone and with a neighbouring defect"], "method": "Every value is calculated by DFT, and not measured, in our plane-wave PAW DFT code. Each is under its method's name: the screened hybrid HSE06; DD-r²SCAN, which is r²SCAN with a share of 1/ε∞ = 0.265 of unscreened exact exchange; the middle-range hybrid HISS; or plain r²SCAN, whose gap is too narrow. The cell has 170 sites, on r²SCAN's lattice, with one mean-value k-point and smooth cutoffs centred on 510 eV (HSE06 and HISS) and 540 eV (DD-r²SCAN and r²SCAN). Each charge's start came from a search of many sites, shapes and spins in r²SCAN and HSE06, on an earlier build. HSE06 relaxed those starts. To find two states that a downhill path joins, one charge's structure is then given the other charge and relaxed. Each method relaxed both states at those spins, and followed each along the line through the minima, with closed shells kept unpolarised. Lower electronic states were searched for at both minima's structures, and not at the other points. The points take a looser SCF tolerance than the default, which moved a test's energy by under 0.2 meV. Where the carrier leaves its orbital on the defect, the difference of the two curves is extended as a straight line. Levels have Kumagai and Oba's correction (Phys. Rev. B 89, 195205), and count from that method's own band edges. The ions beyond the cell are added, as a second vibration that a point charge displaces, to the relaxation energies, Huang–Rhys factors, light, barriers and cross-sections. Cross-sections follow Alkauskas, Yan and Van de Walle (Phys. Rev. B 90, 075202), on each method's anharmonic curves. All take HSE06's electron–phonon coupling with the bands within 26 meV of the edge, uncorrected for the cell's charge, and a point charge's Sommerfeld factor at HSE06's harmonic mean mass. That analysis is by our own code. There is no spin–orbit coupling, dispersion term, vibrational entropy or narrowing of the gap by vibrations.", "lab_check": {"result": "This kind missed most of the marks that were set before it was compared with measurements. Only its levels passed. The figures are HSE06's, mostly for Si, Ge and GaN, and no gate oxide or silicon nitride was checked.", "levels": "Passed in HSE06 and DD-r²SCAN, and missed in the other two. 55 of 57 were found, and missed by 0.13 eV on average (10% of the gap), and by up to 0.67. DD-r²SCAN's missed by 0.13, HISS's by 0.18 and r²SCAN's by 0.28. Differences within a host missed by 0.14 eV, which is 90% of their mean size, though those over 0.2 eV had the right sign in 93% of pairs. The only three in oxides (Ga₂O₃ and ZnO) were all about 0.4 eV too shallow (34 to 71% of their depth). HSE06's gaps of GaN and AlN are 8% too narrow, and the other hybrids' 5 to 16% too wide. Oxides' gaps may be further off.", "relaxation_energies": "Missed. 20 were too large by 0.17 eV on average (53% of the measured mean), as an offset and not a factor, and the other hybrids' were larger still. In GaN about 0.07 eV of that comes from how the measured ones are defined. Changes within a host were good to 28%, and those over 0.1 eV had the right sign in 96% of pairs. Ten phonon energies were 37% too low, largely as they leave out the ions beyond the cell.", "light": "Missed. All 16 energies were too low, by 0.45 eV on average (17%; DD-r²SCAN's missed by 12% and HISS's by 11%) and by up to 1.3 in ZnO, though changes over 0.2 eV within a host all had the right sign. Ten widths in GaN were within 11% on average, but their order was unreliable.", "cross_sections": "Missed badly. 30 of 44 got a value. The 16 that release under three times their relaxation energy were off by a median factor of 10, and by up to 10⁵. The other 14 were off by a median factor of about 6,000, and by up to 10¹⁰ or more, nearly all too low, as were all 7 at attractive centres.", "barriers": "Missed. The cross-sections' own had a value for only 11, which missed by 0.02 eV on average, or as much as their size. Of the 16 classical barriers on the curves, 8 were under 0.1 eV, and the rest were 0.12 to 2.3 eV. So a high barrier or a small cross-section here doesn't show that the real capture is slow."}, "known_error": "A random sample, of 69 levels of 25 defects, was repeated in HSE06 in a cell about twice as large, at one k-point. In gaps over 2 eV the levels moved by 0.3% of the gap on average, the relaxation energies by 1.5% of their mean and the barriers by 5% of theirs. In narrower gaps those were 1.3%, 7% and 27%, the last mostly in a few cases. Cross-sections typically moved under twofold, but at worst by over 10⁵ (in Ge). By the later, fuller set of those repeats, about one in nine distances between the minima, and one in seven Huang–Rhys factors, moved by 10% or more. Searching 26 crossings in all coordinates changed their barriers by about 20% of their mean, and lowered 5 by over 0.1 eV. In a small cell, VASP's HSE06 repeated 172 sums of the two relaxation energies to 0.3% of their mean in the wider gaps, and to 0.5% in the narrower. In one more it ended in another electronic state, and was 55% higher. A barrier that rests on an extended curve is rough. Searching 61 defects again, with three times the random moves, found a lower state at 7 of their 183 stable charges (4%).", "definitions": "Q is the mass-weighted distance along the straight line from the higher charge's minimum (x = 0) to the lower's (x = 1). A charge's relaxation energy is its energy at the other's structure above its own minimum. Its phonon energy is from the cell's curvature along Q about that minimum, and its Huang–Rhys factor counts the phonons in its relaxation. A barrier on the curves is the least classical energy at which the two states meet, with the carrier at its band's edge. Tunnelling or a crossing off the line can make a real activation energy far lower, and a repulsive centre's field adds to it. Marcus's is (released − λ)²/4λ, for the mean relaxation energy λ, where the two are within twofold. A capture is inverted if it releases more than the final charge's relaxation energy. Light's energies are vertical ones, between the level and that band's edge. They're given where they lie in the gap and both charges keep the carrier on the defect, and don't show that it glows. A width is at half height, for a Gaussian. It takes one vibration along the line for all those in the cell, and so is narrower than they would give wherever soft and stiff ones both take part. A cross-section is for direct capture by many phonons alone, into one final structure, and is the coefficient over √(3kT/m), with the density-of-states mass. It leaves out capture through excited or hydrogen-like states, other vibrations, Auger capture and light, so a real one can be far larger. The carrier is taken to be in its band, though many oxides trap holes by themselves. A host's atom between the sites, with an empty site beside it, has sometimes just swung aside by about 1 Å, with its bonds whole. A small v is a vacancy.", "notes_with_values_in_HSE06_unless_they_name_another_method": ["In this host HSE06 traps a hole with no defect, about 0.24 eV from its band's edge. So a defect binds one only by as much as its level is deeper than that.", "Some of these results are doubtful; see the notes after them."], "band_gap_eV": {"HSE06": 4.21, "DD-r²SCAN": 5.54, "HISS": 5.39, "r²SCAN": 3.02}, "level_above_valence_band_eV": {"HSE06": 0.53, "DD-r²SCAN": 1.25, "HISS": 1.04, "r²SCAN": -0.04}, "distance_between_the_minima_u½Å": {"HSE06": 2.49, "DD-r²SCAN": 2.58, "HISS": 2.66, "r²SCAN": 0.87}, "longest_move_of_an_atom_Å": {"HSE06": 0.25, "DD-r²SCAN": 0.2, "HISS": 0.19, "r²SCAN": 0.05}, "part_of_each_relaxation_energy_from_ions_beyond_the_cell_eV": 0.3, "states": [{"charge": 1, "net_spin_μB": 1, "structure_in_HSE06": "One Cl lies 0.34 Å from a 3-fold site of O, with 1 Zn at 2.31 Å, 2 Ga at 2.35 to 2.37 Å and 5 O at 2.88 to 2.90 Å. One Zn lies 0.60 Å from a 4-fold site of Ga, with 3 O at 1.84 to 1.93 Å and 1 Cl at 2.31 Å. Those two atoms are 2.31 Å apart.", "relaxation_is_a_rough_one_from_an_extended_curve_in": "HSE06 and r²SCAN", "relaxation_energy_eV": {"HSE06": 0.95, "DD-r²SCAN": 1.16, "HISS": 1.24, "r²SCAN": 0.38}, "phonon_energy_meV": {"HSE06": 34, "DD-r²SCAN": 34, "HISS": 33, "r²SCAN": 30}, "Huang_Rhys_factor": {"HSE06": 23.0, "DD-r²SCAN": 29.0, "HISS": 32.0, "r²SCAN": 6.7}}, {"charge": 0, "net_spin_μB": 0, "structure_in_HSE06": "One Cl lies 0.34 Å from a 3-fold site of O, with 1 Zn at 2.35 Å, 2 Ga at 2.35 Å and 5 O at 2.87 to 2.89 Å. One Zn lies 0.62 Å from a 4-fold site of Ga, with 3 O at 1.86 to 1.90 Å and 1 Cl at 2.35 Å. Those two atoms are 2.35 Å apart.", "relaxation_energy_eV": {"HSE06": 1.41, "DD-r²SCAN": 1.42, "HISS": 1.47, "r²SCAN": 0.44}, "phonon_energy_meV": {"HSE06": 37, "DD-r²SCAN": 39, "HISS": 39, "r²SCAN": 40}, "Huang_Rhys_factor": {"HSE06": 34.0, "DD-r²SCAN": 33.0, "HISS": 34.0, "r²SCAN": 7.3}}], "electron_capture": {"reaction": "Cl_O–Zn_Ga(+1) + e⁻ → Cl_O–Zn_Ga(0)", "centre": "attractive", "energy_released_eV": {"HSE06": 3.68, "DD-r²SCAN": 4.29, "HISS": 4.35, "r²SCAN": 3.06}, "barrier_rests_on_an_extended_curve_in": "r²SCAN", "barrier_on_the_curves_eV": {"r²SCAN": "over 2.5"}, "Marcus's_barrier_eV": {"HSE06": 1.32, "DD-r²SCAN": 1.75, "HISS": 1.65, "r²SCAN": "over 2.5"}, "emitted_light_eV": {"HSE06": 2.26, "DD-r²SCAN": 2.87, "HISS": 2.87, "r²SCAN": 2.62}, "its_width_at_0_K_eV": {"HSE06": 0.66, "DD-r²SCAN": 0.61, "HISS": 0.62, "r²SCAN": 0.42}, "absorbed_light_that_frees_the_carrier_eV": {"DD-r²SCAN": 5.44}, "doubts_on_the_cross_section": "The coupling along the line is very weak, as it is where symmetry forbids it, so other vibrations, or a band just past the edge, may carry the capture. An attractive centre often captures much faster through its hydrogen-like states.", "direct_multiphonon_cross_section_at_300_K_cm²": {"HSE06": "under 1e-24", "DD-r²SCAN": "under 1e-24", "HISS": "under 1e-24", "r²SCAN": "under 1e-24"}, "in_HSE06": {"coupling_eV_per_u½Å": 0.0003, "coupling_taken_at": "Cl_O–Zn_Ga(+1)", "Sommerfeld_factor_at_300_K": 7.7}}, "hole_capture": {"reaction": "Cl_O–Zn_Ga(0) + h⁺ → Cl_O–Zn_Ga(+1)", "centre": "neutral", "energy_released_eV": {"HSE06": 0.53, "DD-r²SCAN": 1.25, "HISS": 1.04, "r²SCAN": -0.04}, "barrier_rests_on_an_extended_curve_in": "HSE06, DD-r²SCAN and r²SCAN", "barrier_on_the_curves_eV": {"HSE06": 0.06, "DD-r²SCAN": 0.0, "HISS": 0.01}, "Marcus's_barrier_eV": {"HSE06": 0.09, "DD-r²SCAN": 0.0, "HISS": 0.02, "r²SCAN": 0.13}, "emitted_light_eV": {"DD-r²SCAN": 0.1}, "absorbed_light_that_frees_the_carrier_eV": {"HSE06": 1.95, "DD-r²SCAN": 2.67, "HISS": 2.52, "r²SCAN": 0.4}, "doubts_on_the_cross_section": "A value over 1.1e-14 cm² passes what s-wave scattering allows at 300 K, so it only shows that the capture is very fast.", "direct_multiphonon_cross_section_at_300_K_cm²": {"HSE06": 4.6e-15, "DD-r²SCAN": 3.9e-14, "HISS": 2.7e-14, "r²SCAN": 4.6e-17}, "its_range_among_the_hybrids_in_decades": 0.9, "in_HSE06": {"coupling_eV_per_u½Å": 0.036, "coupling_taken_at": "Cl_O–Zn_Ga(+1)", "Sommerfeld_factor_at_300_K": 1.0, "coefficient_at_300_K_cm³_per_s": 2.8e-08, "cross_section_cm²": {"150 K": 4.3e-15, "450 K": 5e-15}, "its_activation_energy_near_300_K_eV": 0.01}}, "agreement_between_methods": {"the_level_lies": {"in the gap's lower half": "HSE06, DD-r²SCAN and HISS", "outside the gap": "r²SCAN"}, "the_lower_barrier_on_the_curves_is": {"the hole's": "HSE06, DD-r²SCAN, HISS and r²SCAN"}, "the_electron's_capture_is": {"inverted": "HSE06, DD-r²SCAN, HISS and r²SCAN"}, "the_hole's_capture_is": {"not inverted": "HSE06, HISS and r²SCAN", "inverted": "DD-r²SCAN"}, "range_of_λ_among_the_hybrids_as_percent_of_its_mean": 14}, "atoms_in_HSE06": {"orbital_that_takes_the_carrier": "By Löwdin's projections at x = 0.5 and one k-point, which can make like atoms differ, it has 55% on O3 (mostly p) and 23% on O4 (mostly p), and 4% on the half of the atoms that is furthest from the defect.", "bonds_and_near_distances_that_change_most_Å_from_+1_to_0": ["O3–O4 2.34 → 2.81", "Ga6–O3 2.009 → 1.869", "Ga4–O4 2.076 → 1.970", "O3–Ga5 1.904 → 1.805", "O3–Zn1 1.927 → 1.864", "Ga6–O5 2.063 → 2.116", "O4–Ga3 1.892 → 1.841"], "columns": "atom | place at x = 0, in Å from the defect's middle | move to x = 1, in Å | moments at x = 0 and 1, in μB | Bader charges likewise", "nearest_atoms": ["Cl1 | 0.45 0.06 1.06 | 0.01 -0.02 0.01 | 0.00 0.00 | -0.64 -0.64", "Zn1 | -0.45 -0.06 -1.06 | -0.06 0.10 0.00 | 0.01 0.00 | 1.33 1.32", "O1 | -1.38 -1.62 -0.80 | 0.01 0.03 -0.01 | 0.00 0.00 | -1.32 -1.32", "O2 | 1.19 0.05 -1.95 | -0.03 -0.01 0.00 | 0.00 0.00 | -1.33 -1.33", "O3 | -1.29 1.68 -1.05 | -0.08 0.00 0.23 | 0.61 0.00 | -0.92 -1.32", "Ga1 | -0.20 1.70 2.61 | -0.01 0.01 -0.03 | 0.00 0.00 | 2.02 2.01", "Ga2 | -0.21 -1.63 2.59 | 0.00 0.00 0.00 | 0.00 0.00 | 2.01 2.01", "O4 | -0.74 1.56 -3.32 | 0.07 -0.02 -0.22 | 0.30 0.00 | -1.16 -1.34", "O5 | -3.04 0.06 -2.52 | 0.03 -0.01 -0.01 | 0.00 0.00 | -1.35 -1.35", "Ga3 | -1.73 0.03 -3.83 | 0.03 0.01 -0.02 | 0.00 0.00 | 1.96 1.96", "O6 | -3.47 0.07 0.04 | -0.07 -0.02 0.02 | 0.01 0.00 | -1.33 -1.34", "Ga4 | 1.34 1.54 -3.23 | -0.06 0.00 -0.02 | 0.00 0.00 | 2.05 2.05", "Ga5 | -0.20 3.14 -0.49 | -0.08 -0.06 0.01 | 0.01 0.00 | 1.98 1.98", "Ga6 | -3.29 1.58 -1.15 | 0.07 0.01 0.05 | 0.01 0.00 | 2.05 2.05"]}, "curves_in_HSE06": {"columns": "x | Q in u½Å | the cell's energy in eV above its own minimum, of Cl_O–Zn_Ga(+1) | of Cl_O–Zn_Ga(0). Brackets mark a point that the curve leaves out, as one charge's electrons are changing their state there or before it, and a dash one that wasn't obtained.", "points": ["-1.42 | -3.53 | 2.651 | (7.279)", "-1.11 | -2.76 | 1.449 | (5.677)", "-0.78 | -1.93 | 0.638 | 3.894", "-0.42 | -1.05 | 0.169 | 2.367", "0.00 | 0.00 | 0.000 | 1.116", "0.25 | 0.62 | 0.051 | 0.612", "0.50 | 1.25 | 0.192 | 0.266", "0.75 | 1.87 | 0.388 | 0.065", "1.00 | 2.49 | (0.544) | 0.000", "1.36 | 3.40 | (0.728) | 0.133", "1.78 | 4.42 | – | 0.591", "2.20 | 5.49 | – | 1.391", "2.66 | 6.63 | – | 2.590"]}, "host_crystal": {"primitive_cell_Å": ["0.0000 3.0398 0.0000", "-1.3888 0.0000 5.6410", "6.1283 -1.5199 0.0022"], "supercell_matrix": [[-2, -2, -1], [-4, 1, 0], [1, -1, -2]], "nearest_image_Å": 12.6, "means_over_directions_in_r²SCAN": {"optical_permittivity": 3.78, "static_permittivity": 11.0, "mean_longitudinal_optical_phonon_meV": 80}, "masses_of_one_band_and_valley_in_HSE06": {"electron": {"density_of_states": 0.27, "harmonic_mean": 0.27}, "hole": {"density_of_states": 3.7, "harmonic_mean": 3.6}}}, "notes_on_the_results": {"notes_with_values_in_HSE06_unless_they_name_another_method": ["In r²SCAN the level lies outside the gap, so one of the two charges would give up its carrier to a band."]}, "run_times": ["HSE06 relaxation and search for lower electronic states in our DFT code, 3 runs (170 atoms): 21 to 31 s each on one H100.", "HSE06 in our DFT code: both charges' relaxations, the points of both curves, and the searches for lower electronic states (170 atoms): 213 s on one H100.", "HSE06 relaxation of the perfect supercell, and band edges in the primitive cell, in our DFT code (170 atoms): 19 s on one H200.", "HSE06 electron–phonon couplings with the band edges in our DFT code (170 atoms): 176 s on one H100.", "DD-r²SCAN in our DFT code: both charges' relaxations, the points of both curves, and the searches for lower electronic states (170 atoms): 414 s on one H100.", "DD-r²SCAN relaxation of the perfect supercell, and band edges in the primitive cell, in our DFT code (170 atoms): 17 s on one H200.", "HISS in our DFT code: both charges' relaxations, the points of both curves, and the searches for lower electronic states (170 atoms): 290 s on one H100.", "HISS relaxation of the perfect supercell, and band edges in the primitive cell, in our DFT code (170 atoms): 51 s on one H200.", "r²SCAN in our DFT code: both charges' relaxations, the points of both curves, and the searches for lower electronic states (170 atoms): 956 s on 32 vCPUs (Intel Xeon 6975P-C).", "r²SCAN relaxation of the perfect supercell, and band edges in the primitive cell, in our DFT code (170 atoms): 20 s on 32 vCPUs (AMD EPYC)."]}